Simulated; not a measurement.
{"formula": "C6H5FN2O4", "space_group": "Pc", "property": "spin–orbit splittings at the band edges", "method": {"name": "r²SCAN with spin–orbit coupling", "program": "dft", "known_error": "In our tests on 11 semiconductors with no atom heavier than tellurium, r²SCAN's split-off energies were typically 5% under the measured ones (in Carrier and Wei, arXiv:cond-mat/0403409), while its gaps are usually too narrow, and its spin splittings have had only one test against measurement (Sakano et al., arXiv:1205.3005)."}, "notes": ["The bands, and so the gap, were made self-consistent with spin–orbit coupling, with no atom moved.", "Coordinates of k are in the reciprocal axes of the conventional cell.", "The remaining notes are on the crystal's structure and ground state.", "In a crystal of molecules, the gap in r²SCAN+rVV10 was typically 35 to 45% narrower than by G₀W₀ in our tests."], "caution": "The crystal's structure or ground state is in some doubt; see the notes after the results.", "values": {"r²SCAN_gap_without_the_coupling_eV": 3.71, "r²SCAN_gap_with_the_coupling_eV": 3.71, "valence_top_at": "Γ", "conduction_bottom_at": "near k = (0.25, 0.5, 0.04)", "valence_spin_splitting_meV": 0, "valence_spin_splitting_coefficient_α_eV_Å": "under 0.05", "conduction_spin_splitting_meV": 0}, "structure": {"cell": {"a": 6.574, "b": 5.096, "c": 11.563, "beta": 85.55}, "sites": [["C", "2a", 0, -0.0325, 0], ["C", "2a", 0.0588, 0.2309, 0.5889], ["C", "2a", 0.1339, 0.2333, 0.3196], ["C", "2a", 0.2969, 0.1504, 0.8867], ["C", "2a", 0.4364, 0.0475, 0.2055], ["C", "2a", 0.4365, 0.1496, 0.7951], ["H", "2a", -0.0083, 0.164, 0.0372], ["H", "2a", 0.2678, 0.378, 0.1693], ["H", "2a", 0.2963, 0.3007, 0.9526], ["H", "2a", 0.8474, 0.0818, 0.4759], ["H", "2a", 0.9758, 0.3635, 0.7408], ["O", "2a", 0.1947, 0.3918, 0.5673], ["O", "2a", 0.5503, 0.0635, 0.1175], ["O", "2a", 0.9492, 0.2113, 0.6874], ["O", "2a", 0.9994, 0.4036, 0.3305], ["N", "2a", 0.1447, 0.0341, 0.3987], ["N", "2a", 0.2793, 0.2299, 0.2291], ["F", "2a", 0.5764, 0.3394, 0.7842]], "relaxed_in": "r²SCAN+rVV10", "starting_structure": "a measured one from the Crystallography Open Database"}, "ground_state": {"method": "r²SCAN+rVV10", "program": "dft", "energy_above_hull_meV_per_atom": 210, "magnetic_order": "none"}, "notes_on_the_results": {"notes": ["Without the coupling, neither edge is a threefold level that lies clear of the other bands, so no split-off energy is given.", "Spins at the valence edge: the band's two branches lie within 1 meV of each other. Near Γ they have no splitting that is linear in k, or one with a coefficient under 0.05 eV Å.", "Spins at the conduction edge: the band's two branches lie within 1 meV of each other. The edge is a valley away from the k-points at which time reversal makes them meet, so it has no linear coefficient.", "The remaining notes are on the crystal's structure and ground state.", "The crystal's relaxation moved far from the starting structure."]}, "run_times": {"this_property": ["r²SCAN single point (36 atoms, 24 k-points): 15 s on 4 vCPUs (AMD EPYC).", "r²SCAN single point (36 atoms, 108 k-points): 13 s on 16 vCPUs (AMD EPYC).", "r²SCAN single point with band energies, 2 runs (36 atoms, 24 k-points): 10 s (bands at 15 k-points) and 18 s (bands at 69 k-points) on 16 vCPUs (AMD EPYC).", "r²SCAN+SOC single point with band energies (36 atoms, 24 k-points, with a search for the band edges over many further k-points): 85 s on 16 vCPUs (AMD EPYC).", "Together these used 35 vCPU-minutes."]}}